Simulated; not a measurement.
{"formula": "Rb2FeNpO6", "space_group": "Fm-3m", "property": "effective masses", "method": {"name": "r²SCAN+U without spin–orbit coupling or phonons, as the bare bands' conductivity masses, averaged over each edge's carriers at 300 K", "program": "The DFT code and BoltzTraP2 26.3.1", "known_error": "We have no test on magnets or on bands as narrow as its electrons', whose masses depend strongly on the functional and the U, and whose real carriers often hop as small polarons."}, "notes": ["The distance to the next band is the least at one k-point, among the states within 0.1 eV of the edge.", "The masses are averaged over magnetic domains.", "The moments are held in their order, which a real crystal may have lost at 300 K. Another order, even of nearly the same energy, can halve or double a heavy mass.", "Values are capped at 50 mₑ. A heavier mass is only rough, and the interpolation's noise can make it far too light.", "These masses can depend strongly on the U, and with the same U two codes differed by a quarter in one of our tests. Real carriers in such a crystal may hop as small polarons, which are left out.", "In reality an actinide's 5f bands are much changed by spin–orbit coupling and by correlation, which are left out, so the figures for any edge that is made of them are only a rough guide.", "The remaining notes are on the crystal's structure and ground state.", "In our tests on oxides, the gap in r²SCAN with a U missed measured ones by 0.5 eV on average, and was about as often too wide as too narrow.", "With spin–orbit coupling a gap in r²SCAN+U is usually too narrow, so it needn't be nearer the real one than the gap without.", "r²SCAN+U can choose the wrong magnetic order, or give one to a crystal that really has none."], "caution": "Some of these results are doubtful; see the notes after them.", "values": {"electron_mass_mₑ": "over 50", "electron_density_of_states_mass_mₑ": 37, "effective_density_of_conduction_states_at_300_K_per_cm3": 5.6e+21, "distance_to_the_next_conduction_band_of_its_spin_eV": 0.09, "hole_mass_mₑ": 2.1, "hole_density_of_states_mass_mₑ": 7.4, "effective_density_of_valence_states_at_300_K_per_cm3": 5e+20, "distance_to_the_next_valence_band_of_its_spin_eV": 0.0}, "structure": {"cell": {"a": 8.215}, "sites": [["Rb", "8c", 0.25, 0.25, 0.25], ["Fe", "4a", 0, 0, 0], ["Np", "4b", 0.5, 0.5, 0.5], ["O", "24e", 0.2524, 0, 0]], "relaxed_in": "r²SCAN+U (U = 2.5 eV on Fe)", "starting_structure": "a calculated one from the Alexandria database"}, "ground_state": {"method": "r²SCAN+U", "program": "dft", "energy_above_hull_meV_per_atom": 103, "magnetic_order": "antiferromagnetic"}, "notes_on_the_results": {"notes": ["Electrons: 2000 mₑ in all directions. Their density-of-states mass, with all bands and valleys, is 37.0 mₑ. At the edge's own wavevector, the next band of its spin lies 0.09 eV higher. Among the states within 0.1 eV of the edge, that vertical distance is no smaller.", "The gap of these bands, 0.81 eV, is well under HSE06's, 2.42, but HSE06 can overstate the gaps of such compounds, so either may be the nearer.", "The magnetic cell is twice as large as the crystal's primitive cell. That folds the bands, so the next band can be the same one, brought from another wavevector."]}, "run_times": {"this_property": ["r²SCAN+U single point with band energies, 6 runs (20 atoms, 216 k-points, spin-polarised): from 31 s (bands at 55 k-points) to 2.0 min (bands at 320 k-points) on 16 vCPUs (Intel Xeon), summing to 7.3 min.", "BoltzTraP2, band interpolation and Boltzmann transport (20 atoms, 14 bands, 500 irreducible k-points): 24 s on 4 vCPUs (AMD EPYC).", "Together these used 2.0 vCPU-hours."]}}